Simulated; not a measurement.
{"material": "amorphous Ca₈₀Al₂₀", "nominal_atomic_percent": {"Al": 20.0, "Ca": 80.0}, "how_its_cells_were_made": "The learned potential PET-MAD-S 1.6 cooled 6 melts of about 100 atoms (starting temperature 1400 to 1600 K) at 15 to 18 K/ps, with its pressure corrected to DFT's, to 45% of their starting temperature, and then to 300 K in a few ps. VASP, in r²SCAN at one k-point, without spin, then relaxed each glass's atoms and volume at 0 K. So fast a quench leaves more disorder than a real glass has, and the composition may really crystallise or unmix.", "cells": 6, "density": {"method": "The volume that VASP's r²SCAN gave after the learned potential's quench.", "known_error": "Against 31 measured amorphous metals it was 3% high on average, and its root-mean-square error in a change was 9%.", "g_per_cm3": 1.67}, "resistivity": {"method": "Calculated by the Kubo–Greenwood formula, in r²SCAN without spin, by our plane-wave PAW DFT code, at 500 eV on a shifted 3×3×3 mesh. The formula's delta function is broadened to a half-width of 0.1 eV at 1/e of its height. The cells' conductivities are averaged over the axes and then over the cells. The structure is VASP's relaxed one, with no thermal motion, so the temperature enters only by the Fermi function. Spin–orbit coupling, localisation beyond the cell, and a real sample's impurities, voids and surfaces are left out.", "known_error": "It narrowly missed our bar on 93 measured amorphous metals with under 40% of Mn, Fe and Co. It was about 10% low on average, and the root-mean-square error of the logarithm was 26% (32% among films), against 53% for one constant. By a split made afterwards, the 71 that are based on transition metals give 21% against 28%, with 83% of clearly different pairs in the right order, where our bar is 85%. All ten that measure over 300 µΩ cm came out at 0.4 to 0.7 of that. Only one of the 93 held nitrogen, and none was a boride or phosphide of an early transition metal.", "numerical_tests": "In tests on other cells, a 4×4×4 mesh moved seven resistivities by −2 to +7%. In PBEsol, 200 atoms moved three glasses' by about 1%, and raised a better conductor's by 19%. Our own sum on VASP's matrix elements agreed within 3% in three cells, in r²SCAN and PBEsol.", "cautions": ["Some of these results are doubtful; see the notes after them."], "at_300_k_microohm_cm": 121.0, "its_standard_error_over_the_cells": 1.0, "by_cell_microohm_cm": {"1": 117.0, "2": 122.0, "3": 120.0, "4": 124.0, "5": 120.0, "6": 125.0}, "at_other_broadenings_microohm_cm": {"0.05 eV": 121.0, "0.2 eV": 130.0, "0.4 eV": 159.0}, "notes_on_the_results": {"cautions": ["In cells 1, 2, 3 and 6, the program found no broadening at which the conductivity is level at 300 K.", "Among the checked alloys that were calculated at 100 to 200 µΩ cm, one constant did as well as this method (22%), so a small difference from another such alloy may not be real."]}}, "thermal_conductivity": {"method": "The electrons' part is from the same Kubo–Greenwood sums, in r²SCAN without spin, by our plane-wave PAW DFT code. The vibrations' part is by the harmonic theory of Allen and Feldman, in r²SCAN without spin, by our plane-wave PAW DFT code. That relaxed the atoms of cells 1 and 2 again, and found the force constants by perturbation theory, at 500 eV and Γ with the levels smeared by 0.2 eV. They were interpolated to 4×4×4 wavevectors, and the theory's delta function was given a standard deviation of 0.42 to 0.43 meV. The structure is frozen at every temperature. Anharmonicity and the long free paths of sound waves are left out.", "known_error": "It failed our check on 17 totals from laboratories, with a root-mean-square error of the logarithm of 44%, against 42% for a guess from one resistivity for all. Without one paper's three Fe–Sn films, whose values are indirect, those are 27 and 39%. By a split made afterwards, the seven non-magnetic ones, all bulk glasses of Zr or Pd, give 9 and 15%, but are too few to judge by. The electrons' part has the resistivity's error. In five non-magnetic glasses the vibrations' part was 0.4 to 0.8 of what the measured total leaves after the Wiedemann–Franz law. Only room temperature was compared.", "cautions": ["Some of these results are doubtful; see the notes after them."], "total_at_300_k_w_per_m_k": 6.37, "electrons_part_at_300_k_w_per_m_k": 5.95, "their_lorenz_number_v2_per_k2": 2.41e-08, "vibrations_part_at_300_k_w_per_m_k": 0.42, "total_by_temperature_w_per_m_k": {"100 K": 2.38, "150 K": 3.41, "200 K": 4.41, "250 K": 5.39, "300 K": 6.37, "400 K": 8.31, "500 K": 10.2, "600 K": 12.1}, "notes_on_the_results": {"cautions": ["In cell 1, some interpolated modes away from Γ are imaginary, and are left out."]}}, "thermopower": {"method": "The same Kubo–Greenwood sums, in r²SCAN without spin, by our plane-wave PAW DFT code.", "known_error": "It isn't converged in the mesh or the broadening, and halving or doubling that flipped its sign in about a third of 270 alloys. In three papers' nine glasses, eight of them based on Ca or Ga, its sign was right, and its root-mean-square error was 4 µV/K, against 6 for guessing zero. It didn't follow their changes with composition.", "at_300_k_microvolt_per_k": 3.5, "its_standard_error_over_the_cells": 0.6, "at_other_broadenings_microvolt_per_k": {"0.05 eV": 3.4, "0.2 eV": 2.5}}, "density_of_states": {"method": "Our sums over the same levels, in r²SCAN without spin, by our plane-wave PAW DFT code, each broadened by exp(−x²/s²) with s = 0.15 eV, and counting both spins.", "known_error": "It wasn't checked against measurements. A measured Sommerfeld coefficient is larger than the bare one, by the electrons' coupling to vibrations and spins.", "at_the_fermi_level_per_ev_and_atom": 0.93, "bare_sommerfeld_coefficient_mj_per_k2_and_mole_of_atoms": 2.2, "by_depth_below_the_fermi_level_per_ev_and_atom": {"0.5 eV": 0.78, "1 eV": 0.64, "1.5 eV": 0.54, "2 eV": 0.46, "2.5 eV": 0.38, "3 eV": 0.27, "3.5 eV": 0.15, "4 eV": 0.13, "4.5 eV": 0.12, "5 eV": 0.14, "5.5 eV": 0.06, "6 eV": 0.11, "6.5 eV": 0.07, "7 eV": 0.07, "7.5 eV": 0.02, "8 eV": 0.01}}, "thermodynamics": {"method": "Our harmonic sums over the modes of cells 1 and 2, in r²SCAN without spin, by our plane-wave PAW DFT code, at constant volume and with no part for electrons or spins.", "known_error": "They weren't checked against measurements. They leave out anharmonicity, expansion, the glass transition and the configurational entropy.", "heat_capacity_j_per_g_k": {"100 K": 0.492, "150 K": 0.575, "200 K": 0.612, "250 K": 0.63, "300 K": 0.641, "400 K": 0.651, "500 K": 0.657, "600 K": 0.659}, "vibrational_entropy_at_300_k_j_per_k_and_mole_of_atoms": 39.9, "zero_point_energy_mev_per_atom": 24.4}, "run_times": ["r²SCAN ground state and Kubo–Greenwood sums in our DFT code, 6 runs (100 atoms): 463 to 523 s each on 16 vCPUs (AMD EPYC).", "r²SCAN relaxation, perturbation theory and Allen–Feldman sums in our DFT code, 2 runs (100 atoms): 3,823 to 4,091 s each on 16 vCPUs (AMD EPYC)."]}